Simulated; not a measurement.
{"formula": "SrSnBr4", "space_group": "C2/m", "property": "relaxed structure and formation energy", "method": {"name": "r²SCAN+rVV10", "program": "dft", "known_error": "On layered crystals in our tests, it missed measured formation enthalpies by 0.08 eV per atom and volumes by 1.9% on average. Its competing phases and elements may have used any of our builds. Put on one zero, their energies agreed within 0.13 meV per atom in nine of ten, but about one magnetic run in fifty ended in another state."}, "notes": ["A learned potential took the relaxation's first steps, and DFT finished it. No distortion of lower symmetry was looked for, except any that an order of spins or orbitals brings, so the crystal may be unstable against one.", "The values with spin–orbit coupling rest on a further run, with no atom moved. All the others leave it out.", "The hull is built from a list of measured and predicted phases of these elements, in the same method. Most of those were relaxed by a learned potential and then loosely by DFT, which in a few left the potential's cell as it was.", "A label such as Br1 counts that element's sites, in the structure's order.", "Our list of phases has no other structure of this formula, so none was compared.", "The gap of a halide in r²SCAN+rVV10 is typically 25 to 35% too narrow, by our tests."], "structure": {"cell": {"a": 14.564, "b": 4.429, "c": 7.697, "beta": 121.79}, "sites": [["Sr", "2a", 0, 0, 0], ["Sn", "2d", 0, 0.5, 0.5], ["Br", "4i", 0.1298, 0, 0.7919], ["Br", "4i", 0.3713, 0, 0.6989]], "relaxed_in": "r²SCAN+rVV10", "before_relaxation": {"source": "a calculated one, made by putting other elements into a structure from the Materials Project or the Crystallography Open Database and relaxing it with the learned potential PET-OMat", "space_group": "C2/m", "cell": {"a": 15.926, "b": 4.509, "c": 7.825, "beta": 119.23}, "sites": [["Sr", "2a", 0, 0, 0], ["Sn", "2d", 0, 0.5, 0.5], ["Br", "4i", 0.1153, 0, 0.7768], ["Br", "4i", 0.3852, 0, 0.7134]]}}, "values": {"formation_energy_eV_per_atom": -1.572, "energy_above_hull_meV_per_atom": 56, "cohesive_energy_eV_per_atom": 3.46, "band_gap_eV": 2.67, "gap_is_direct": false, "least_direct_gap_eV": 2.86, "density_g_per_cm3": 4.14, "volume_Å3_per_atom": 35.17, "magnetic_order": "none", "formation_energy_with_spin_orbit_eV_per_atom": -1.564, "band_gap_with_spin_orbit_eV": 2.61, "least_direct_gap_with_spin_orbit_eV": 2.79, "dimensions_of_bonding": 2, "is_polar": false, "nearest_neighbours_Å": {"Sn–Br": 2.98, "Sr–Br": 3.03}, "neighbours": {"Sr": "6 Br (4 at 3.03 and 2 at 3.05 Å) [SrBr₆ octahedron, angles 84 to 96°]", "Sn": "6 Br (2 at 2.98 and 4 at 3.01 Å) [SnBr₆ octahedron, angles 85 to 95°]", "Br1": "2 Sn at 3.01 Å and 1 Sr at 3.05 Å", "Br2": "1 Sn at 2.98 Å and 2 Sr at 3.03 Å"}, "lowest_mixture_of_other_formulas": [{"formula": "SnBr2", "space_group": "Pnma", "share_of_atoms": 0.5, "formation_energy_eV_per_atom": -0.832, "structure_is_from": "the Materials Project"}, {"formula": "SrBr2", "space_group": "P4/n", "share_of_atoms": 0.5, "formation_energy_eV_per_atom": -2.424, "structure_is_from": "the Materials Project"}], "energy_above_that_mixture_meV_per_atom": 56}, "notes_on_the_results": {"notes": ["Through its 6 Br, Sr shares edges with 2 Sr and 4 Sn. Through its 6 Br, Sn shares edges with 4 Sr and 2 Sn.", "The strongest bonds, judged by their lengths, form layers, and the shortest contact between those is Br–Br at 3.92 Å.", "The formation energy is relative to fcc Sr (ferromagnetic in r²SCAN+rVV10, unlike the real metal; the moments lower that metal by about 8 meV per Sr atom), grey Sn and solid Br₂.", "No moments survive from a start with parallel spins.", "The band gap is indirect, from a point near k = (0, 0.36, 0) to the zone-boundary point k = (1, 0, 0). The least direct gap lies at the zone-boundary point k = (0, 0, 0.5). Here k is in the reciprocal axes of the conventional cell."]}, "run_times": {"relaxation_and_ground_state": ["r²SCAN+rVV10 single point, 2 runs (6 atoms): 7 s (36 k-points) and 8 s (45 k-points, spin-polarised) on 4 vCPUs.", "r²SCAN+rVV10 relaxation, 2 runs (6 atoms, 45 k-points): 7 s (2 steps) and 10 s (6 steps) on 4 vCPUs (Intel Xeon).", "r²SCAN+rVV10 relaxation (6 atoms, 189 k-points, 2 steps): 8 s on 16 vCPUs (AMD EPYC).", "r²SCAN+rVV10 single point with band energies, 2 runs (6 atoms, 45 k-points): 9 s (bands at 29 k-points) and 12 s (bands at 104 k-points) on 4 vCPUs (AMD EPYC).", "r²SCAN+rVV10+SOC single point with band energies (6 atoms, 36 k-points, bands at 11 k-points): 5 s on 16 vCPUs (AMD EPYC).", "Together these used 7.0 vCPU-minutes."]}}